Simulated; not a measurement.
{"formula": "ZrFeP", "space_group": "Pnma", "property": "plasma frequency and Fermi velocity", "method": {"name": "r²SCAN", "program": "The DFT code and BoltzTraP2 26.3.1", "known_error": "In our tests on 28 metals, its plasma frequencies missed the measured ones by 13% in the median and were mostly too high, most of all in the magnets Fe and FeSn, at 1.7 and 2.6 times the measured."}, "notes": ["BoltzTraP2 interpolated the bands from 2300 irreducible k-points. The sums over the Fermi surface are at 300 K, without spin–orbit coupling. The plasma frequency is Drude's, unscreened. All electrons are taken to have one mean free path λ, which isn't calculated. Correlations that make electrons heavier are left out.", "These are the figures of the magnetic order that is given, and can change much with that order.", "The remaining notes are on the crystal's structure and ground state.", "r²SCAN puts the magnetic metals Cr, Fe and Co too low in energy beside many of their compounds, so one that has been made can seem unstable, most of all where that element is among its competing phases.", "r²SCAN can give a metal moments that are too large, or that the real one lacks, and can choose the wrong order."], "caution": "Some of these results are doubtful; see the notes after them.", "values": {"plasma_frequency_eV": 1.97, "rms_fermi_velocity_1e5_m_per_s": 2.33, "resistivity_times_mean_free_path_1e-16_ohm_m2": 32.0, "lowest_plasma_frequency_eV": 1.78, "highest_plasma_frequency_eV": 2.06, "resistivity_times_mean_free_path_along_best_axis_1e-16_ohm_m2": 29.5, "resistivity_times_mean_free_path_along_worst_axis_1e-16_ohm_m2": 37.8}, "structure": {"cell": {"a": 6.413, "b": 3.598, "c": 7.571}, "sites": [["Zr", "4c", 0.0304, 0.25, 0.173], ["Fe", "4c", 0.1326, 0.25, 0.5625], ["P", "4c", 0.2699, 0.25, 0.8754]], "relaxed_in": "r²SCAN", "starting_structure": "a calculated one from the Materials Project"}, "ground_state": {"method": "r²SCAN", "program": "dft", "energy_above_hull_meV_per_atom": 22, "magnetic_order": "antiferromagnetic"}, "notes_on_the_results": {"notes": ["The plasma frequency is 2.06 eV along a, 2.06 along b and 1.78 along c, with a root mean square of 1.97.", "The resistivity times λ is 29.5 × 10⁻¹⁶ Ω m² along b, 30.0 along a and 37.8 along c, with a harmonic mean of 32.0.", "These figures aren't quite converged: between the two densest k-meshes that were used, the lowest, the middle and the highest plasma frequency differ by 0.06, 0.07 and 0.07 eV, and their root mean square by 4%."]}, "run_times": {"this_property": ["r²SCAN single point with band energies, 11 runs (12 atoms, 500 k-points, spin-polarised): from 34 s (bands at 124 k-points) to 1.7 min (bands at 432 k-points) on 16 vCPUs, summing to 12 min.", "BoltzTraP2, band interpolation and Boltzmann transport, 4 runs (12 atoms, 12 bands): from 4 s (124 irreducible k-points) to 21 s (2,300 irreducible k-points) on 4 vCPUs (Intel Xeon), summing to 35 s.", "Together these used 3.1 vCPU-hours."]}}